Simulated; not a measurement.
{"formula": "Mg2TeSe", "space_group": "Cm", "property": "surface energy and band edges", "of": {"face": "(1 1 -3)", "terminations": ["Mg2TeSe, with Mg2TeSe at 2.19 Å beneath it as cut", "Mg2TeSe, with Mg2TeSe at 2.19 Å beneath it as cut"]}, "method": {"name": "r²SCAN+rVV10 on a slab, with HSE06 for the band edges that are marked so", "program": "dft", "known_error": "In our tests on ten faces, ionisation energies were on average 0.4 eV off in HSE06 and 0.8 in r²SCAN, and up to 1.1 and 1.7 too low (MgO), and seven faces' affinities 0.3 and 0.4 eV off on average, and up to 0.9 and 1.2; the surface energy is untested."}, "notes": ["The cut breaks 3.7 Mg–Se (2.57 to 2.60 Å) and 3.7 Mg–Te (2.76 to 2.78 Å) bonds per nm², for the two new faces together.", "The slab's two sides end in the same planes, but their atoms may lie differently, so its energy and stress are their means, and any pair of numbers has one for each.", "The slab is bare and stoichiometric. A learned potential (PET-OMat) chose its cut and starting positions, from which r²SCAN+rVV10 relaxed it, with its middle held. A reconstruction may have been missed.", "The remaining notes are on the crystal's structure and ground state.", "The gap in r²SCAN+rVV10 is typically 20 to 30% too narrow, by our tests.", "With spin–orbit coupling a gap in r²SCAN+rVV10 is usually too narrow, so it needn't be nearer the real one than the gap without."], "values": {"mean_surface_energy_J_per_m2": 0.53, "ionisation_energy_eV": [6.01, 6.0], "electron_affinity_eV": [3.28, 3.27], "ionisation_energy_hse06_eV": [6.26, 6.25], "electron_affinity_hse06_eV": [3.24, 3.23], "mean_tensile_surface_stress_averaged_over_directions_N_per_m": 0.1, "outer_atoms_move_out_from_slab_middle_A": [{"Mg": {"least": -0.58, "greatest": -0.33}, "Te": 0.25, "Se": 0.06}, {"Mg": -0.44, "Te": 0.28, "Se": 0.05}]}, "structure": {"cell": {"a": 14.476, "b": 4.377, "c": 7.567, "beta": 100.3}, "sites": [["Mg", "2a", 0, 0, 0], ["Mg", "2a", 0.2345, 0, 0.7426], ["Mg", "2a", 0.4795, 0, 0.4596], ["Mg", "2a", 0.7451, 0, 0.2121], ["Te", "2a", 0.4294, 0, 0.7971], ["Te", "2a", 0.6741, 0, 0.5307], ["Se", "2a", 0.1814, 0, 0.0488], ["Se", "2a", 0.9257, 0, 0.2862]], "relaxed_in": "r²SCAN+rVV10", "starting_structure": "a calculated one from the Alexandria database", "slab": {"atoms": 64, "thickness_A": 17.5, "surface_cell": {"a": 7.56, "b": 14.48, "gamma": 80.2}}}, "ground_state": {"method": "r²SCAN+rVV10", "program": "dft", "energy_above_hull_meV_per_atom": 26, "magnetic_order": "none"}, "notes_on_the_results": {"notes": ["The values leave out spin–orbit coupling, which takes the crystal's gap from 2.73 to 2.63 eV, and can move both band edges."]}, "run_times": {"this_property": ["The learned potential PET-OMat, first guess at the structure, which DFT may not use (8 atoms): 7 s on 4 vCPUs (AMD EPYC).", "The learned potential PET-OMat, screening and relaxations of candidate slabs, 5 runs (at most 128 atoms): from 48 s (1 face) to 4.4 min (15 faces) on 16 vCPUs, summing to 8.2 min.", "r²SCAN+rVV10 relaxation in a fixed cell, 6 runs (cell with vacuum): from 32 s (40 atoms, 4 k-points, 5 steps) to 86 s (64 atoms, 6 k-points, 4 steps) on 16 vCPUs (AMD EPYC), summing to 5.5 min.", "r²SCAN+rVV10 single point, 21 runs: from 14 s (16 atoms, 36 k-points) to 3.0 min (48 atoms, 56 k-points, cell with vacuum) on 16 vCPUs (AMD EPYC), summing to 20 min.", "r²SCAN+rVV10 single point, 5 runs: from 13 s (8 atoms, 55 k-points) to 29 s (40 atoms, 2 k-points, cell with vacuum) on 4 vCPUs (AMD EPYC), summing to 90 s.", "r²SCAN+rVV10 single point with band energies, 3 runs (64 atoms, cell with vacuum): from 83 s to 2.2 min (both of those: 6 k-points, bands at 17 k-points) on 16 vCPUs (AMD EPYC), summing to 5.4 min.", "r²SCAN+rVV10 single point with band energies, 2 runs (8 atoms, bands at 1 k-point): 12 s (36 k-points) and 13 s (48 k-points) on 4 vCPUs (AMD EPYC).", "HSE06 single point with band energies (8 atoms, 48 k-points, bands at 1 k-point): 27 s on 16 vCPUs (Intel Xeon).", "HSE06 single point, 3 runs (40 atoms, cell with vacuum): from 50 s (2 k-points) to 97 s (3 k-points) on 16 vCPUs (AMD EPYC), summing to 3.6 min.", "Together these used 12 vCPU-hours.", "These runs were for 7 cuts of its faces together."]}}